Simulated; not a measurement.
{"formula": "ZnBeSe2", "space_group": "Pmn2_1", "property": "band gap", "method": {"name": "HSE06, without phonons or spin–orbit coupling, but for the values that name the coupling", "program": "dft", "known_error": "In our tests on 150 semiconductors to which it gave 1 to 4 eV, HSE06 missed the measured gap by 0.3 eV on average, and was up to about 1 eV too narrow in ionic ones."}, "notes": ["In our tests on 16 gaps under 4 eV, HSE06 with the coupling was 0.2 eV narrower than measured on average, and it can be 1 eV narrower in an ionic crystal."], "structure": {"cell": {"a": 3.807, "b": 6.664, "c": 6.265}, "sites": [["Zn", "2a", 0, 0.0917, 0], ["Be", "2a", 0, 0.4218, 0.4977], ["Se", "2a", 0, 0.105, 0.3867], ["Se", "2a", 0, 0.435, 0.8619]], "relaxed_in": "r²SCAN", "starting_structure": "a calculated one from the Alexandria database"}, "values": {"band_gap_eV": 3.43, "gap_type": "direct", "valence_top_at": "Γ", "conduction_bottom_at": "Γ", "least_direct_gap_eV": 3.43, "band_gap_with_spin_orbit_eV": 3.37}, "ground_state": {"method": "r²SCAN", "program": "dft", "energy_above_hull_meV_per_atom": 33, "band_gap_eV": 2.94, "magnetic_order": "none"}, "notes_on_the_results": {"notes": ["The gap with spin–orbit coupling is HSE06's, less the 0.06 eV that the coupling takes from the gap in r²SCAN on this structure."]}, "run_times": {"this_property": ["HSE06 single point with band energies (8 atoms, 72 k-points, bands at 5 k-points): 17 s on 16 vCPUs (AMD EPYC).", "r²SCAN+SOC single point with band energies (8 atoms, 60 k-points, with a search for the band edges over many further k-points): 22 s on 16 vCPUs (AMD EPYC).", "Together these used 10 vCPU-minutes.", "Of these, the runs added for a study of the band edges with spin–orbit coupling (methods run: r²SCAN+SOC) used 5.9 vCPU-minutes.", "A calculation may also rest on runs that weren't added for it."]}}